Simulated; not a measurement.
{"formula": "InGa2Sb3", "space_group": "Cc", "property": "vacancy", "of": {"defect": "In vacancy", "charge": 0}, "method": {"name": "r²SCAN+rVV10 supercell, relaxed in a fixed cell", "program": "dft", "known_error": "In 25 pure metals the vacancy's energy was 0.3 eV from the measured one on average and up to 1.1 eV off, and five vacancies other than O's in compounds with a gap were 0.2 to 1.1 eV too low; no alloy or metallic compound was checked, and of magnetic compounds only two oxides, whose O vacancies were 0.3 and 0.9 eV too high."}, "notes": ["It is in a supercell of 60 atoms that repeats every 12.5 Å.", "In the compound the chemical potential of In is at most its element's, and wherever it is lower, the vacancy costs less by as much.", "This functional tends to spread holes that may really be localised, with a distortion and a deep level, and no starting structure was made to localise a single one.", "Only the neutral defect was calculated, though in a crystal with a gap a charged one may cost less.", "The values leave out spin–orbit coupling.", "The remaining notes are on the crystal's structure and ground state.", "The ground state's two gaps alone don't show whether spin–orbit coupling has inverted the bands.", "With spin–orbit coupling a gap in r²SCAN+rVV10 is usually too narrow, unless the bands are inverted, so it needn't be nearer the real one than the gap without."], "caution": "Some of these results are doubtful; see the notes after them.", "values": {"formation_energy_with_its_atom_put_in_its_element_eV": 2.18, "the_same_with_no_atom_moved_eV": 3.08, "element_as": "fcc In (space group Fm-3m)", "change_of_net_moment_muB": null}, "structure": {"cell": {"a": 7.64, "b": 13.249, "c": 7.629, "beta": 109.3}, "sites": [["In", "4a", 0, 0.0855, 0], ["Ga", "4a", 0.0002, 0.4168, -0.0002], ["Ga", "4a", 0.4995, 0.246, 0.9993], ["Sb", "4a", 0.3652, 0.4079, 0.1119], ["Sb", "4a", 0.3684, 0.2412, 0.6294], ["Sb", "4a", 0.3898, 0.0817, 0.1312]], "relaxed_in": "r²SCAN+rVV10", "starting_structure": "a calculated one from the Alexandria database"}, "ground_state": {"method": "r²SCAN+rVV10", "program": "dft", "energy_above_hull_meV_per_atom": 7, "magnetic_order": "none"}, "notes_on_the_results": {"notes": ["Relaxing moves the nearest atoms: 4 Sb by 0.43 Å inwards on average.", "It has no moment in this cell, where both spins share an odd number of electrons equally, though a lone vacancy would have at least one unpaired. The crystal's gap in r²SCAN+rVV10 is 0.32 eV, and the vacancy leaves 3.0 holes in the valence band or near it. Electrons or holes crowd the band of so small a cell, and an estimate of that, 0.38 eV, has been taken off the energy. Even so, the vacancy's energy can lie 0.5 eV from a lone one's.", "A learned potential (PET-OMat) gave DFT its first guess, and found no other low minimum by pushing the atoms around this vacancy. From the undistorted crystal, DFT reached the same energy. Eight further starting structures for DFT had a new bond between two of the vacancy's anions, or one anion moved into the empty site. Those gave no clearly lower form. Also relaxed: the same site from a starting structure with an anion in the empty site, 0.62 eV higher (its largest move is Sb's 2.54 Å, its shortest new contact is Sb–Sb at 2.87 Å and its highest filled level lies about 0.1 eV above the valence band); the same site from a starting structure with an anion in the empty site, 0.85 eV higher (its largest move is Ga's 2.96 Å and its shortest new contact is Ga–Ga at 2.47 Å).", "The remaining notes are on the crystal's structure and ground state.", "In r²SCAN+rVV10, a gap as narrow as this crystal's is often half the real one, or less."]}, "run_times": {"this_property": ["The learned potential PET-OMat, relaxations of a supercell with a vacancy (59 atoms, 1 defect position): 34 s on 16 vCPUs (AMD EPYC).", "r²SCAN+rVV10 relaxation in a fixed cell, 11 runs (6 k-points): from 36 s (60 atoms, 5 steps) to 5.1 min (59 atoms, 16 steps) on 16 vCPUs (Intel Xeon), summing to 24 min.", "r²SCAN+rVV10 single point, 23 runs: from 15 s (12 atoms, 120 k-points) to 3.1 min (59 atoms, 6 k-points, spin-polarised) on 16 vCPUs, summing to 37 min.", "r²SCAN+rVV10 single point (12 atoms, 30 k-points): 17 s on 4 vCPUs (Intel Xeon).", "Together these used 17 vCPU-hours.", "Its runs, timed or not, include those on the perfect crystal, but not any shared ones behind its element's energy."]}}